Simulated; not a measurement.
{"property": "binding of a point defect to a dislocation", "host": "GaAs", "host_structure": "zinc-blende", "dislocation": "perfect 60° dislocation", "burgers_vector": "1/2⟨110⟩, 4.01 Å long", "line": "⟨110⟩", "glide_plane": "{111}", "core": "As core", "form": "glide set, with a 5/7 ring and a single period (rings as seen along the line)", "defect": "B in place of Ga", "series": ["Substitutes for Ga, and its vacancy, at the perfect 60° dislocation (As core) in GaAs, by defect", "B in place of Ga at the dislocations of GaAs, by dislocation"], "definition": "The defect's energy in the perfect crystal less that at its best place found at the core, each over the same cell without it, so that a positive value means attraction. The defect is defined by the atoms added and removed, and may take any shape. The main value has the Fermi level at the middle of each method's own gap, and on each side the charge that HSE06 makes stable there, among those found. The cores' own bands keep their filling.", "cell": "A periodic cell of 576 atoms, 16.0 Å long along the line, has two straight dislocations of opposite sign. Each lies 20 Å from the nearest other, and the cell was strained to cancel its mean stress, except along the line. They were begun undissociated, and the cell is too small for widely split partials. The two cores are chemically unlike, and can carry opposite charges, which shifts each one's electrostatic potential. One dislocation takes the defect.", "method": "Plane-wave PAW DFT in our DFT code, at 0 K, with no vibrations or spin–orbit coupling. Every run has a cutoff of 330 eV (the middle of its fade, and below the program's default for many elements), with our DFT code's larger frozen core for As, and Gaussian smearing of 0.01 eV. r²SCAN relaxed the structures, at its own lattice. The values in HSE06 and a dielectric-dependent r²SCAN hybrid (8.6% exact exchange, which is 1/ε∞ in r²SCAN) are single points on those. Each supercell's energy follows our DFT code's search for lower electronic states, magnetic ones included. The reference is a perfect supercell of 576 atoms with the same length along the line. Forces are under 0.02 eV/Å, at the k-point (¼, ¼, ¼). Charged cells have Kumagai and Oba's correction, with r²SCAN's static permittivity (a mean of 13.7), and the two cells are aligned by the potential at the atoms farthest from the cores. A charge counts only where our own test finds its carriers bound to the defect, and not spread through the cell or along a core. A carrier that only a hybrid's own relaxation would trap is missed.", "search": "At the core the learned potential PET-MAD made 55 relaxations, from unlike sites and from random leaps. At each charge of the main search another learned potential relaxed 35 starts. DFT relaxed 28 structures: the lowest of those and some sites picked for their strain or bonding, and at other charges its own lowest and some with a bond opened, and some in or beside the form in which the clean core traps a pair of carriers. The perfect crystal was searched likewise, with 3 in DFT.", "known_errors": "This kind of calculation missed its small check against measurements. In Si, r²SCAN binds neutral O 44% and neutral B 90% more strongly than measured, and neutral Au 53% more weakly, though measurements average over sites. A weaker check of sites, mostly against images of nitride alloys, passed with 9 of 10: in eight cases in GaN, AlN and diamond (four from one experiment) r²SCAN puts the solute on the observed side of the core, as its size alone would, and in GaN it picks the dislocation that gathers more Al, but not the one that gathers more Mg. Binding energies in other hosts, and the charge levels, are unchecked. In 15 repeats, a cell with 1.8 times the atoms changed r²SCAN's binding by 0.025 eV (3%) on average, and by up to 0.08 eV (20%) for a charged dopant in GaAs. In 5, a longer line changed it by 0.016 eV (1%) on average. In 29 random cases, two searches from different seeds, one twice as wide and neither with exchanges of atoms, gave main values within 0.05 eV in 25. For a vacancy and an interstitial in SiC they differed by 0.6 and 0.7 eV (19 and 66%). In 6 cases the energy at some charge differed by over 0.1 eV, so the other charges and the levels are less sure. On 67 bindings in 14 semiconductors, r²SCAN in VASP differed by 0.024 eV (2%) on average, and at most by 0.18 eV (43%), for Cu in InP. That leaves out five in which VASP ended in another spin state, and those in which it gave no value. In 58 tests of r²SCAN, PBEsol and RPBE on small cells, these settings gave forces within 0.5% of those at 600 eV with the default cores.", "charge": {"at_the_core": 0, "in_the_perfect_crystal": 0}, "binding_energy_eV": {"r²SCAN": 0.62, "HSE06": 0.64, "dielectric-dependent r²SCAN hybrid": 0.65}, "agreement": "All find attraction. They span 0.03 eV, or 5% of their mean size.", "by_charge": {"+2": {"r²SCAN at the core": "4 As at 2.09–2.14 Å, 0.0 μB", "r²SCAN in the perfect crystal": "leaves holes in a band"}, "+1": {"r²SCAN at the core": "4 As at 2.10–2.15 Å, 1.0 μB", "r²SCAN in the perfect crystal": "not calculated"}, "0": {"r²SCAN at the core": "4 As at 2.09–2.15 Å, 0.0 μB", "r²SCAN in the perfect crystal": "4 As at 2.17 Å, 0.0 μB", "binding_eV": {"r²SCAN": 0.62, "HSE06": 0.64}}, "−2": {"r²SCAN at the core": "leaves electrons in a band", "r²SCAN in the perfect crystal": "leaves electrons in a band"}}, "charge_levels": {"about": "Transitions between the charges that count, in eV above the perfect crystal's valence edge, so with no shallow, hydrogen-like ones. HSE06 has only the charges that r²SCAN makes stable, or nearly so, in or near its gap, at the core or in the crystal. The core's are given only within the window in which the clean core stays neutral, as judged by the clean array's bands and by opening or forming a bond to trap two carriers, with like trials of one. Here it's narrowed by a deeper trap, which separate runs found by relaxing a guest's charged form without the guest.", "r²SCAN": {"crystal's_gap": 0.96, "in_the_perfect_crystal": "none found", "window": [0.16, 0.72], "at_the_core": {"+2/0": 0.29}, "binding_eV_with_the_Fermi_level_at_the_window's_ends": [0.89, 0.62]}, "HSE06": {"crystal's_gap": 1.36, "in_the_perfect_crystal": "none found", "window": [0.39, 1.08], "at_the_core": {"+2/0": 0.53}, "binding_eV_with_the_Fermi_level_at_the_window's_ends": [0.93, 0.64]}}, "by_place": {"about": "r²SCAN's binding at each unlike place that it relaxed, with the charge 0 there and in the perfect crystal.", "columns": ["x from the core's middle (Å)", "y", "the clean site's volume (% over the crystal's)", "nearest atoms", "binding (eV)"], "rows": [[1.0, -2.8, -6.3, "4 As at 2.09–2.15 Å", 0.62], [-2.1, -2.8, -5.0, "4 As at 2.08–2.18 Å", 0.54], [4.3, -2.6, -2.3, "4 As at 2.09–2.20 Å", 0.14], [1.1, -2.9, -6.3, "4 As at 2.09–2.15 Å", 0.11], [-8.6, 10.6, 0.2, "4 As at 2.16–2.18 Å", -0.01, "between the dislocations"], [-2.5, 0.6, -1.8, "4 As at 2.12–2.24 Å", -0.16], [1.4, 4.0, 10.9, "3 As at 2.08–2.13 Å", -0.92]]}, "structures_in_r²SCAN": {"about": "Of the main states. Atoms are given in Å from the guest, with z along the line, and at the core y normal to {111}. The crystal's nearest neighbours are 2.45 Å apart. A Löwdin charge depends on its basis, and suits only a comparison of the two places.", "clean_core": {"period_ang": 4.01, "in_8.02_ang_of_line": {"rings_of_3_4_5_or_7_atoms": {"5": 2, "7": 6}, "atoms_without_their_four_usual_neighbours": {"As bonded to 1 As and 2 Ga": 2, "As bonded to 1 As and 3 Ga": 2}}, "shortest_and_longest_bonds_ang": {"Ga–As": [2.38, 2.63], "As–As": [2.46, 2.46]}, "least_and_greatest_bond_angle_deg": [83, 137]}, "at_the_core": {"ang_from_the_core's_middle": 3.0, "side": "the extra half-plane's (compressed)", "clean_site's_Voronoi_volume_percent_over_the_crystal's": -6.3, "clean_site's_neighbours": {"As": 4}, "electron's_potential_energy_at_the_clean_site_over_the_far_atoms'_eV": 0.38, "nearest_atoms": "4 As at 2.09–2.15 Å", "ang_off_its_site": 0.14, "host_atoms_that_moved_over_0.3_bonds": 0, "Lowdin_charge_e": -0.42, "moment_added_to_the_cell_muB": 0.0, "atoms": ["B 0.00 0.00 0.00", "As -1.91 -0.81 0.28", "As -0.38 2.08 0.02", "As 1.02 -0.63 1.76", "As 1.01 -0.67 -1.78", "Ga -3.11 0.03 -1.61", "As -2.48 2.36 -1.28", "Ga 3.27 0.21 1.64", "Ga 1.51 3.28 -0.89", "Ga -2.08 -3.21 0.21", "Ga -3.04 0.05 2.33", "Ga 1.24 -3.06 1.97", "Ga 1.25 -3.08 -1.96", "Ga 0.03 0.13 -3.89", "Ga 0.04 0.12 3.94", "Ga 3.23 0.21 -2.26", "As 2.86 2.61 1.19", "As -2.15 -0.86 -3.67", "As -2.52 2.43 2.70"]}, "in_the_perfect_crystal": {"nearest_atoms": "4 As at 2.17 Å", "ang_off_its_site": 0.0, "host_atoms_that_moved_over_0.3_bonds": 0, "Lowdin_charge_e": -0.37, "moment_added_to_the_cell_muB": 0.0, "relaxation_volume_from_the_cell's_pressure_ang3": -21.4, "atoms": ["B 0.00 0.00 0.00", "As 0.00 2.17 0.00", "As -2.04 -0.72 0.00", "As 1.02 -0.72 1.78", "As 1.02 -0.72 -1.78", "Ga -1.13 3.19 1.97", "Ga -1.13 3.19 -1.97", "Ga -3.39 0.00 1.97", "Ga -3.39 0.00 -1.97", "Ga 2.27 3.19 0.00", "Ga -2.25 -3.21 0.00", "Ga 1.13 -3.21 1.95", "Ga 1.13 -3.21 -1.95", "Ga 3.40 0.01 1.95", "Ga 3.40 0.01 -1.95", "Ga -0.01 0.00 3.93", "Ga -0.01 0.00 -3.93"]}}, "run_times": ["r²SCAN relaxation of the host alone in the dipole's cell, with a search for lower electronic states, in our DFT code (576 atoms): 45 s on one H200.", "a search of a defect's sites and shapes, with the learned potential PET-MAD, 2 runs (576 atoms): 163 to 172 s each on 16 vCPUs (Intel Xeon).", "r²SCAN relaxation of the defect in the dipole's cell, with a search for lower electronic states, in our DFT code, 28 runs (576 atoms): 48 to 121 s each on one H100.", "relaxations with a learned potential, and not DFT, 7 runs (576 atoms): 3 to 10 s each on one shared H100.", "r²SCAN relaxation of the host after the guest has left, in the dipole's cell, with a search for lower electronic states, in our DFT code, 4 runs (576 atoms): 52 to 74 s each on one H100.", "HSE06 single point of the defect in the dipole's cell, with a search for lower electronic states, in our DFT code, 2 runs (576 atoms): 97 to 101 s each on one H100.", "HSE06 single point of the host alone in the dipole's cell, with a search for lower electronic states, in our DFT code (576 atoms): 92 s on one H200.", "r²SCAN relaxation of carriers that the clean core traps, in the dipole's cell, with a search for lower electronic states, in our DFT code (576 atoms): 54 s on one H200.", "r²SCAN relaxation of carriers that the clean core traps, in the dipole's cell, with a search for lower electronic states, in our DFT code, 7 runs (576 atoms): 51 to 119 s each on one H100.", "dielectric-dependent r²SCAN hybrid single point of the defect in the dipole's cell, with a search for lower electronic states, in our DFT code (576 atoms): 130 s on one H100.", "dielectric-dependent r²SCAN hybrid single point of the host alone in the dipole's cell, with a search for lower electronic states, in our DFT code (576 atoms): 111 s on one H200.", "r²SCAN relaxation of the host alone in the perfect supercell, with a search for lower electronic states, in our DFT code (576 atoms): 41 s on one H100.", "r²SCAN relaxation of the defect in the perfect supercell, with a search for lower electronic states, in our DFT code, 3 runs (576 atoms): 44 to 61 s each on one H100.", "HSE06 single point of the defect in the perfect supercell, with a search for lower electronic states, in our DFT code (576 atoms): 99 s on one H100.", "HSE06 single point of the host alone in the perfect supercell, with a search for lower electronic states, in our DFT code (576 atoms): 87 s on one H200.", "dielectric-dependent r²SCAN hybrid single point of the defect in the perfect supercell, with a search for lower electronic states, in our DFT code (576 atoms): 127 s on one H100.", "dielectric-dependent r²SCAN hybrid single point of the host alone in the perfect supercell, with a search for lower electronic states, in our DFT code (576 atoms): 114 s on one H200."]}